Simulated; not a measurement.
{"formula": "HgIr2S4", "space_group": "Fd-3m", "property": "electric field gradients and quadrupole couplings", "method": {"name": "r²SCAN", "program": "dft", "known_error": "These runs use's own PAW data, which differ from the ground state's."}, "notes": ["The gradients are for atoms at rest. Vzz is the tensor's principal value of largest size. A coupling is the size of eQVzz/h, for the isotope's tabulated quadrupole moment Q (Stone, IAEA, INDC(NDS)-0833, 2021).", "Spin–orbit coupling is left out, which can move the gradients at and beside Hg and Ir. In our tests it moved some heavy elements' by next to nothing, and Bi's in Bi₂Se₃ by over half."], "caution": "The crystal's structure or ground state is in some doubt; see the notes after the results.", "values": {"sites": {"Hg": {"Vzz_1e21_V_per_m2": 0.0}, "Ir": {"Vzz_1e21_V_per_m2": -12.9, "asymmetry": 0.0, "Vzz_axis": "along ⟨111⟩", "isotope": "191Ir", "quadrupole_coupling_size_MHz": 254, "highest_NQR_line_MHz": 127}, "S": {"Vzz_1e21_V_per_m2": 1.1, "asymmetry": 0.0, "isotope": "33S", "quadrupole_coupling_size_MHz": 1.85, "highest_NQR_line_MHz": 0.923}}}, "structure": {"origin_choice": 2, "cell": {"a": 10.242}, "sites": [["Hg", "8a", 0.125, 0.125, 0.125], ["Ir", "16d", 0.5, 0.5, 0.5], ["S", "32e", 0.2691, 0.2691, 0.2691]], "relaxed_in": "r²SCAN", "starting_structure": "a guess, made by putting other elements into a structure that a learned potential had relaxed, and scaling its cell"}, "ground_state": {"method": "r²SCAN", "program": "dft", "energy_above_hull_meV_per_atom": 0, "magnetic_order": "none"}, "notes_on_the_results": {"notes": ["Among the atoms of Ir, Vzz lies along 4 different directions.", "By Löwdin's projections in the DFT code, Ir's d orbitals hold 7.84 electrons, and dxy + dx²−y² − (dxz + dyz)/2 − dz² is +0.07, with z along the axis of Vzz. These counts move charge from anions to cations, so they compare only between sites with like neighbours, and to about 0.03 electron. A positive imbalance makes Vzz more positive, but uneven p orbitals, which aren't counted, often outweigh it.", "The gradient at Ir is less sure than the known error says.", "The remaining notes are on the crystal's structure and ground state.", "Without spin–orbit coupling, a narrow gap in r²SCAN of a compound of Sb, Te, Hg or Tl can be too wide as well as too narrow."]}, "run_times": {"this_property": ["r²SCAN single point with electric field gradients (14 atoms, 5×5×5 k-mesh): 24 s on 4 vCPUs (Intel Xeon).", "r²SCAN single point (14 atoms, 5×5×5 k-mesh): 17 s on 4 vCPUs (Intel Xeon).", "Together these used 2.7 vCPU-minutes."]}}